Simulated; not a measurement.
{"formula": "CaCo3O(PO4)3", "space_group": "P2_1/m", "property": "refractive index and optical absorption", "method": {"name": "r²SCAN+U by independent particles, moved to HSE06's gap, without excitons, local fields, phonons or spin–orbit coupling", "program": "dft", "known_error": "We have no test on magnets, and in our tests on 54 other crystals with direct gaps over 1.2 eV, it missed the refractive index measured below the gap by 3% on average."}, "notes": ["The onsets share the error of HSE06's gap. In our tests on 44 magnetic insulators of 3d metals, HSE06 missed the measured gap, mostly an edge of absorption, by 0.7 eV on average, and was usually too wide.", "The remaining notes are on the crystal's structure and ground state.", "In our tests on oxides, the gap in r²SCAN with a U missed measured ones by 0.5 eV on average, and was about as often too wide as too narrow.", "r²SCAN+U can choose the wrong magnetic order, or give one to a crystal that really has none."], "caution": "Some of these results are doubtful; see the notes after them.", "values": {"refractive_index_at_long_wavelengths": 1.97, "electronic_permittivity": 3.86, "refractive_index_at_589_nm": 2.14, "refractive_index_at_589_nm_by_polarisation": {"at 10° from c": 2.02, "along b": 2.18, "at 20° from a": 2.22}, "birefringence_at_long_wavelengths": 0.119, "birefringence_at_589_nm": 0.207, "abbe_number": null, "onset_of_direct_absorption_at_1_per_μm_eV": 2.38, "onset_above_band_gap_eV": 0.06, "onset_of_direct_absorption_at_10_per_μm_eV": 2.93, "direct_absorption_at_589_nm_per_μm": 0, "efficiency_of_an_ideal_solar_cell_0.5_μm_thick_by_direct_absorption_percent": 14.8}, "structure": {"cell": {"a": 7.393, "b": 6.323, "c": 10.139, "beta": 100.32}, "sites": [["Ca", "2e", 0.3353, 0.25, 0.8028], ["Co", "2a", 0, 0, 0], ["Co", "2e", 0.3479, 0.25, 0.2039], ["Co", "2e", 0.7944, 0.25, 0.4345], ["P", "2e", 0.2204, 0.25, 0.4877], ["P", "2e", 0.6815, 0.25, 0.1119], ["P", "2e", 0.7398, 0.25, 0.7595], ["O", "2e", 0.0263, 0.25, 0.3976], ["O", "2e", 0.125, 0.25, 0.0953], ["O", "2e", 0.3614, 0.25, 0.3964], ["O", "2e", 0.4883, 0.25, 0.0291], ["O", "2e", 0.6383, 0.25, 0.2559], ["O", "2e", 0.7937, 0.25, 0.6221], ["O", "2e", 0.9221, 0.25, 0.8661], ["O", "4f", 0.2072, 0.5497, 0.9055], ["O", "4f", 0.2433, 0.06, 0.5841], ["O", "4f", 0.3786, 0.5614, 0.2141]], "relaxed_in": "r²SCAN+U (U = 2.3 eV on Co)", "starting_structure": "a calculated one from the Materials Project"}, "ground_state": {"method": "r²SCAN+U", "program": "dft", "energy_above_hull_meV_per_atom": 36, "magnetic_order": "antiferromagnetic", "kind_of_order_is_decided_in_this_method": false}, "notes_on_the_results": {"notes": ["Every transition is moved up by 1.20 eV, which makes the least direct gap 2.32 eV, as in HSE06. That is also its band gap.", "The transition across r²SCAN+U's least direct gap is forbidden or nearly so: its Kane energy 2|p|²/m is under 0.01 eV. The first transition at that point whose mean Kane energy is 1 eV or more lies 2.90 eV higher.", "Some polarisation reaches 1 per μm at 2.37 eV, and at 2.51 eV all of them do, a spread of 0.15 eV. The first polarisation lies along b and the last at 11° from c, 90° apart.", "Up to 9 eV, the mean ε₂, smoothed by 0.1 eV, has a peak of 2.8 at 4.2 eV.", "The mean index rises by 0.1635 from 656 to 486 nm, for an Abbe number of 7.0, which doesn't count, since the crystal absorbs at or near those wavelengths.", "Sunlight (AM1.5G) offers 8.7 mA/cm² above the band gap of 2.32 eV, of which a film 500 nm thick on a mirror, with no reflection at its front, absorbs 8.0. With only the radiative loss of a perfect absorber with that gap, a film's efficiency would be 14.8%. That is as uncertain as the absorption near the edge.", "The shift exceeds the gap that it corrects, so the strength of the absorption near the edge is uncertain. Where that absorption is strong, the index is uncertain too, even at long wavelengths. In a magnet one shift for all transitions is crude, and those within an ion's own shell, which colour many such crystals, are missing."]}, "run_times": {"this_property": ["HSE06 single point with band energies (80 atoms, 4 k-points, bands at 8 k-points, spin-polarised): 2.7 min on 32 vCPUs (AMD EPYC).", "r²SCAN+U single point with independent-particle optics (80 atoms, 48 k-points, 24-point k-mesh for the optics, 600 bands, k·p interpolation between the k-points, spin-polarised): 8.1 min on 16 vCPUs (AMD EPYC).", "r²SCAN+U single point with independent-particle optics (80 atoms, 48 k-points, 1 k-point for the optics, 178 empty bands, spin-polarised): 15 min on 16 vCPUs (AMD EPYC).", "Together these used 7.6 vCPU-hours."]}}